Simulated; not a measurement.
{"formula": "Ba3OS2", "space_group": "P-3m1", "property": "spin–orbit splittings at the band edges", "method": {"name": "r²SCAN with spin–orbit coupling", "program": "dft", "known_error": "In our tests on 11 semiconductors with no atom heavier than tellurium, r²SCAN's split-off energies were typically 5% under the measured ones (in Carrier and Wei, arXiv:cond-mat/0403409), while its gaps are usually too narrow, and its spin splittings have had only one test against measurement (Sakano et al., arXiv:1205.3005)."}, "notes": ["The bands, and so the gap, were made self-consistent with spin–orbit coupling, with no atom moved.", "The crystal has an inversion, which with time reversal keeps every level twofold, so no band's spins are split.", "The remaining notes are on the crystal's structure and ground state.", "The gap in r²SCAN+rVV10 is typically 20 to 30% too narrow, by our tests."], "values": {"r²SCAN_gap_without_the_coupling_eV": 2.45, "r²SCAN_gap_with_the_coupling_eV": 2.41, "valence_top_at": "Γ", "conduction_bottom_at": "M", "valence_split_off_energy_eV": 0.12, "valence_spin_splitting_meV": 0, "valence_spin_splitting_coefficient_α_eV_Å": 0, "conduction_spin_splitting_meV": 0, "conduction_spin_splitting_coefficient_α_eV_Å": 0}, "structure": {"cell": {"a": 4.292, "c": 10.61}, "sites": [["Ba", "1a", 0, 0, 0], ["Ba", "2d", "1/3", "2/3", 0.3632], ["O", "1b", 0, 0, 0.5], ["S", "2d", "1/3", "2/3", 0.8182]], "relaxed_in": "r²SCAN+rVV10", "starting_structure": "a calculated one from the Open Quantum Materials Database"}, "ground_state": {"method": "r²SCAN+rVV10", "program": "dft", "energy_above_hull_meV_per_atom": 77, "magnetic_order": "none"}, "notes_on_the_results": {"notes": ["Without the coupling, the valence edge at Γ has three levels within 162 meV. With it, the second pair of levels there lies 60 meV lower than the first, and the third 227 meV lower. That fits one threefold level which the crystal field has split, with a split-off energy of 125 meV, though the levels' orbitals weren't examined.", "Without the coupling, the conduction edge isn't a threefold level that lies clear of the other bands, so it gets no split-off energy."]}, "run_times": {"this_property": ["r²SCAN single point, 2 runs (6 atoms): 6 s (81 k-points) and 8 s (243 k-points) on 4 vCPUs (AMD EPYC).", "r²SCAN single point with band energies, 2 runs (6 atoms, 81 k-points): 5 s (bands at 11 k-points) and 8 s (bands at 58 k-points) on 4 vCPUs (AMD EPYC).", "r²SCAN+SOC single point with band energies (6 atoms, 81 k-points, with a search for the band edges over many further k-points): 8 s on 16 vCPUs (AMD EPYC).", "Together these used 3.9 vCPU-minutes."]}}